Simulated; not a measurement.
{"formula": "K2Ti6O13", "space_group": "C2/m", "property": "a U for most anions' p and metals' d shells, and the gap", "method": {"name": "ACBN0, starting from the crystal as relaxed in r²SCAN", "program": "Octopus 16.4; Quantum ESPRESSO 7.5", "run_in": "PBEsol+U by ACBN0", "as_run": ["Octopus calculated a U, less its J, for each shell below, from its own orbitals and occupations by ACBN0, self-consistently in PBEsol, without spin or spin–orbit coupling and with no atom moved."], "by_quantity": ["band gap: PBEsol with ACBN0's U's"], "in_general": "ACBN0 gives most anions' p shells and most metals' filled or filling d shells a U, from their Hartree–Fock energy, self-consistently in PBEsol without spin–orbit coupling. Its orbitals aren't orthogonalised, which can change gaps by 1 eV. A magnet starts from its ground state's order, and its orbitals' states aren't searched. On 67 crystals, four magnetic, our tests missed measured gaps by 0.5 eV on average, and by up to 2.4. Octopus calculates the U's and the bands, and Quantum ESPRESSO checks the gap with the same U's. Our own scripts read the gaps from them."}, "notes": ["Octopus calculated a U, less its J, for each shell below, from its own orbitals and occupations by ACBN0, self-consistently in PBEsol, without spin or spin–orbit coupling and with no atom moved.", "The band edges were sought on the k-mesh, and at the ground state's own edges and nearest valleys."], "structure": {"cell": {"a": 15.625, "b": 3.787, "c": 9.138, "beta": 99.81}, "sites": [["K", "4i", 0.4545, 0, 0.2448], ["Ti", "4i", 0.1146, 0, 0.0965], ["Ti", "4i", 0.1709, 0, 0.4376], ["Ti", "4i", 0.2319, 0, 0.7761], ["O", "2a", 0, 0, 0], ["O", "4i", 0.0779, 0, 0.2908], ["O", "4i", 0.1346, 0, 0.6159], ["O", "4i", 0.1669, 0, 0.9157], ["O", "4i", 0.2392, 0, 0.2406], ["O", "4i", 0.2965, 0, 0.5716], ["O", "4i", 0.3581, 0, 0.887]], "relaxed_in": "r²SCAN", "starting_structure": "a measured one from the Crystallography Open Database"}, "values": {"band_gap_by_ACBN0_in_eV": 3.99, "mean_U_of_the_most_electronegative_anion's_p_shell_by_ACBN0_in_eV": 8.1}, "notes_on_the_results": {"notes": ["Hubbard U: Ti1 3d 0.74, Ti2 3d 0.69, Ti3 3d 0.67, O1 2p 7.92, O2 2p 7.56, O3 2p 7.74, O4 2p 7.73, O5 2p 8.71, O6 2p 8.70 and O7 2p 8.30 eV. No other shell gets one. A state counts towards a U by its share on that shell, so the U is smaller, often by half, where the shell's band mixes with another.", "Band gap: those U's give 3.99 eV (Quantum ESPRESSO, which checks it, gives 4.02 eV). It is indirect, and the least direct one is 4.08 eV. In plain PBEsol, on the same structure, the gap is 2.90 eV."]}, "run_times": {"this_calculation": ["Octopus, PBEsol ACBN0 self-consistent DFT+U ground state with a second run without U (21 atoms, 16 k-points, 58×22×48 real-space grid): 31 min on 16 vCPUs (Intel Xeon)."]}}